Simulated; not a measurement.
{"step": "Ir(C2H4)(acac)* → Ir(acac)* + C2H4*", "abbreviations": {"acac": "acetylacetonate, C5H7O2"}, "face": "Ir(100)", "about": "Part of a network of reactions for the thermal atomic layer deposition of Ir on itself. The slab was cut from the crystal at rev-vdW-DF2's lattice (a = 3.859 Å), and is 7.7 Å thick, with its lowest 60% of atoms held. In rev-vdW-DF2 its surface energy is 22% above that of the lowest face that was tried, (111). In rev-vdW-DF2's tests of this slab with Cl, CO and an adatom, a finer k-mesh than the energies' moved an energy of adsorption by up to 0.009 eV (0.5%), a wider cell (where the site was the same) by 0.02 eV (0.9%), and more held layers by 0.06 eV (3.3%), where the percentages are of those energies' mean size. This face is as it was cut. A real clean Ir(100) takes on a denser, nearly hexagonal top layer, which many adsorbates undo, and which wasn't calculated.", "method": "Plane-wave PAW DFT in our DFT code. rev-vdW-DF2 made the structures and vibrations, from starts that learned potentials proposed, and r²SCAN+rVV10, optB88-vdW and RPBE are single points on those structures. optB88-vdW is close kin to rev-vdW-DF2, so their agreement shows little, and RPBE has no dispersion, so it binds large fragments too weakly. A star marks what is adsorbed. Each fragment is alone in its cell on a clean face, where a film that grows is crowded and rough. Energies are electronic, with no zero-point energy unless they say so. The slab is Ir125, with its lowest 75 atoms held, in a cell of 1.86 nm² by 25 Å, with a dipole correction. Its k-mesh is 2×2 shifted for structures and 3×3 shifted for energies, which are extrapolated from a Gaussian smearing of 0.2 eV. Each energy had a search for lower electronic states. rev-vdW-DF2's also tested for a magnet, and the other methods have spin only where it found one. Wavenumbers are with the slab held still, so by the reduced mass the stretch of a bond to one of its atoms is too low, by up to about half where that atom is much the lighter. Reactants and products are each at their lowest found, and apart, from runs that aren't among those timed here. Atoms count as bonded within 1.22 times the sum of their covalent radii plus 0.1 Å, and hollows of different stacking aren't told apart.", "search": "The learned potential PET-MAD began 32 scans, and refined the lowest, which it also tried at 24 other places. Another learned potential climbed from 32 copies of the lowest tops. DFT tried 3 of the lowest paths, and a lower one may exist. Moves between sites and conformers are taken to be faster than the step. One calculator jumped between all these structures, which is the likely cause of any warning on its trajectory's energy.", "known_errors": ["Against 15 barriers of small molecules on Ru, Rh, Ir and NiAl, derived from measurements (three are those of functionals that match molecular beams, one of them RPBE), the mean absolute error was 0.41 eV (46% of the mean size) in rev-vdW-DF2, 0.50 (55%) in r²SCAN+rVV10, 0.35 (39%) in optB88-vdW and 0.16 (18%) in RPBE. On average rev-vdW-DF2 put the 7 from the gas 0.56 eV (77%) too low, the 5 splittings on the surface 0.29 eV (31%) too low and the 3 recombinations 0.28 eV (22%) too high. In rev-vdW-DF2, 29 differences between them of over 0.2 eV (0.87 on average) were 58% off, and 86% had the right sign. So rev-vdW-DF2 missed our pass mark (0.2 eV and 25%, with differences under 50% off and 85% right in sign). RPBE met it. Trends between faces are barely tested. No measured case had a halogen, a precursor or a large ligand, or was on Mo or a silicide.", "In all 26 whole reactions that were checked against tabulated enthalpies (of metal halides, carbonyls and RuO₄), all four methods put the way from the gaseous precursor to the film too far uphill, by a mean 1.6 to 1.9 eV a molecule (47% to 57% of the mean size). Their spread doesn't show this error, and how it's shared among the steps is unknown.", "A random 162 steps were searched again on PET-MAD alone, about three times as hard and from another seed. In rev-vdW-DF2 its top was over 0.1 eV lower (about 14% of a typical barrier) in 24, and that much higher in 11. Only 10 of the lower ones were converged saddles that lead to the products, and those were at most 0.5 eV lower.", "As a test of the program alone, VASP made r²SCAN+rVV10 single points on the same structures for 1099 steps of smaller fragments without spin. Its barriers differed from our DFT code's by a mean 0.004 eV (0.6% of their mean size), and by at most 0.03."], "outcome": "The top is a saddle that was converged on DFT's forces, with a negative curvature along its mode. DFT relaxations from its two sides gave the structures before and after it. Those could stop at 0.05 eV/Å, so either may be a shelf and no true minimum.", "top_above_the_reactants_eV": {"r²SCAN+rVV10": 1.32, "optB88-vdW": 1.32, "RPBE": 1.46}, "reaction_energy_eV": {"rev-vdW-DF2": 0.0, "r²SCAN+rVV10": 0.01, "optB88-vdW": -0.01, "RPBE": 0.18, "range": "0.19 eV, of values near zero (0.02 eV without RPBE)", "signs": "too near zero to tell"}, "rates": {"about": "By transition-state theory, at kT/h over the highest in free energy of the top and the two sides, with no tunnelling, diffusion or count of equivalent paths. Where two fragments meet, a constant is per site, and is to be multiplied by both coverages. The adsorbate's atoms vibrate harmonically on a rigid slab, with imaginary modes and those under 50 cm⁻¹ raised to that, which understates the entropy of what is loosely bound.", "°C": [200, 300, 400], "forward": {"rev-vdW-DF2_zero_point_change_to_the_top_eV": -0.08, "rev-vdW-DF2_prefactor_over_the_top_at_300_°C_per_s": "4.8e+12", "log10_rate_constant_per_s": {"rev-vdW-DF2": [-0.5, 1.8, 3.5], "r²SCAN+rVV10": [-0.6, 1.7, 3.4], "optB88-vdW": [-0.6, 1.7, 3.4], "RPBE": [-2.1, 0.5, 2.4], "range": [1.6, 1.3, 1.1], "range_without_RPBE": [0.1, 0.1, 0.1]}}, "backward": {"rev-vdW-DF2_zero_point_change_to_the_top_eV": -0.05, "rev-vdW-DF2_prefactor_over_the_top_at_300_°C_per_s": "9.2e+12", "log10_rate_constant_per_s": {"rev-vdW-DF2": [-0.5, 1.9, 3.5], "r²SCAN+rVV10": [-0.5, 1.9, 3.6], "optB88-vdW": [-0.8, 1.6, 3.4], "RPBE": [-0.1, 2.2, 3.8], "range": [0.7, 0.6, 0.4], "range_without_RPBE": [0.3, 0.3, 0.2]}}}, "in_rev-vdW-DF2": {"apart": {"Ir(C2H4)(acac)*": "Ir to 4 Ir; C to 1 Ir (×2); O to 1 Ir (×2); C to 2 Ir", "Ir(acac)*": "Ir to 4 Ir; C to 1 Ir (×3); O to 1 Ir", "C2H4*": "C to 1 Ir (×2)"}, "along_the_path": {"before": {"eV_against_the_top_on_the_structures_mesh": -0.63, "parting_Ir1–C2_Å": 2.08, "bonded": "Ir to 4 Ir; C to 1 Ir (×3); O to 1 Ir"}, "top": {"eV_against_the_top_on_the_structures_mesh": 0.0, "parting_Ir1–C2_Å": 2.36, "bonded": "Ir to 4 Ir; C to 1 Ir (×3); C to 2 Ir; H to 1 Ir; O to 1 Ir"}, "after": {"eV_against_the_top_on_the_structures_mesh": -0.75, "parting_Ir1–C2_Å": 2.83, "bonded": "Ir to 4 Ir; C to 1 Ir (×4); O to 1 Ir"}}, "at_the_top": {"bonds_to_the_slab_Å": {"Ir1–Ir(s)": [2.52, 2.56, 2.61, 2.61], "C2–Ir(s)": [2.3], "C5–Ir(s)": [2.16, 2.32], "H6–Ir(s)": [1.9], "C12–Ir(s)": [2.22], "O13–Ir(s)": [2.01], "C14–Ir(s)": [2.24]}, "own_bonds_Å": {"Ir1–C2": 2.36, "C2–C5": 1.46, "C5–H6": 1.17, "C8–C12": 1.51, "C12–O13": 1.36, "C12–C14": 1.46, "C14–C16": 1.45, "C16–C17": 1.5, "Ir1–O21": 2.04, "C16–O21": 1.28}, "bader_charge_e": -0.4, "bader_charges_e": {"Ir1": 0.28, "C2": -0.15, "C5": -0.19, "C8": 0.02, "C12": 0.52, "O13": -0.96, "C14": -0.13, "C16": 0.76, "C17": 0.01, "O21": -1.07}, "work_function_eV": {"clean": 5.81, "with_it": 4.82}, "d_band_centre_of_the_bonded_atoms_when_clean_eV": -2.03, "largest_move_of_a_slab_atom_Å": 0.3, "wavenumbers_cm-1": "92i 76 77 89 100 119 130 150 155 176 193 201 206 244 274 293 314 331 356 364 423 523 549 573 586 650 755 758 864 884 892 924 963 982 986 996 1057 1115 1132 1151 1239 1252 1311 1327 1337 1340 1365 1369 1406 1409 1422 1438 2189 2910 2923 2935 2953 2969 2992 3009 3047 3054 3058", "structure_Å": "Ir1 0.00 0.00 1.75; C2 1.22 1.88 2.51; H3 0.25 2.26 2.83; H4 1.75 1.25 3.24; C5 2.07 2.86 1.85; H6 1.61 3.94 1.94; H7 3.12 2.88 2.12; C8 -5.50 2.10 2.97; H9 -5.32 2.38 4.02; H10 -6.30 2.76 2.58; H11 -5.83 1.06 2.91; C12 -4.24 2.38 2.18; O13 -4.01 3.71 2.04; C14 -3.03 1.56 2.23; H15 -2.12 2.17 2.16; C16 -2.79 0.30 2.91; C17 -3.84 -0.53 3.58; H18 -4.68 -0.74 2.89; H19 -4.24 -0.01 4.46; H20 -3.40 -1.48 3.90; O21 -1.59 -0.14 3.02; Ir(s) 1.53 -1.28 0.08; Ir(s) 1.63 1.43 0.29; Ir(s) -1.21 -1.34 -0.01; Ir(s) -1.16 1.46 0.00; Ir(s) 1.54 4.24 0.06; Ir(s) -3.97 1.40 0.21; Ir(s) -3.91 4.20 0.09"}}, "notes": ["Whatever has over nine atoms other than H is in a wider cell than the rest. Each energy is taken against its own cell's clean slab."], "run_times": ["a search for a fragment's poses with the learned potential PET-MAD (146 atoms): 2,030 s on 16 vCPUs (Intel Xeon).", "a search for a step's saddles with the learned potential PET-MAD (146 atoms): 2,972 s on 16 vCPUs (Intel Xeon).", "rev-vdW-DF2 search for a saddle and its ends in our DFT code, with the learned potential PET-MAD choosing the steps, 2 runs (146 atoms): 3,258 to 6,279 s each on 16 vCPUs (Intel Xeon).", "rev-vdW-DF2 relaxation of a slab in our DFT code (125 atoms): 186 s on 16 vCPUs (Intel Xeon).", "a run of our DFT code that needed more memory, 2 runs (125 to 146 atoms): 240 to 450 s each on 16 vCPUs (AMD EPYC, Intel Xeon).", "rev-vdW-DF2 single point on a slab in our DFT code, with a search for lower electronic states, 2 runs (125 to 146 atoms): 429 to 863 s each on 32 vCPUs (AMD EPYC, Intel Xeon).", "r²SCAN+rVV10 single point on a slab in our DFT code, with a search for lower electronic states, 2 runs (125 to 146 atoms): 405 to 650 s each on 16 vCPUs (AMD EPYC).", "optB88-vdW single point on a slab in our DFT code, with a search for lower electronic states, 2 runs (125 to 146 atoms): 155 to 286 s each on 16 vCPUs (AMD EPYC).", "RPBE single point on a slab in our DFT code, with a search for lower electronic states, 2 runs (125 to 146 atoms): 231 to 262 s each on 16 vCPUs (AMD EPYC, Intel Xeon).", "rev-vdW-DF2 single point on a slab in our DFT code, with a search for lower electronic states (125 atoms): 291 s on 16 vCPUs (Intel Xeon).", "searches for saddles and their ends with a learned potential, and not DFT (146 atoms): 14 s on one shared H100.", "rev-vdW-DF2 force constants of an adsorbate by finite differences in our DFT code, 4 runs (146 atoms): 1,315 to 1,802 s each on 16 vCPUs (AMD EPYC, Intel Xeon)."]}